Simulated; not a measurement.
{"formula": "Zn4V2O9", "space_group": "P-3c1", "property": "effective masses", "method": {"name": "r²SCAN without spin–orbit coupling or phonons, as the bare bands' conductivity masses, averaged over each edge's carriers at 300 K", "program": "The DFT code and BoltzTraP2 26.3.1"}, "notes": ["A carrier's mass is the harmonic mean over directions.", "The distance to the next band is the least at one k-point, among the states within 0.1 eV of the edge.", "The remaining notes are on the crystal's structure and ground state.", "The gap in r²SCAN is typically 20 to 30% too narrow, by our tests."], "caution": "Some of these results are doubtful; see the notes after them.", "values": {"electron_mass_mₑ": 1.7, "electron_masses_by_direction_mₑ": {"in the ab plane": 1.4, "along c": 3.2}, "electron_density_of_states_mass_mₑ": 1.6, "effective_density_of_conduction_states_at_300_K_per_cm3": 5.1e+19, "conduction_bottom_at": "Γ", "distance_to_the_next_conduction_band_eV": 0.0, "hole_mass_mₑ": 1.8, "hole_masses_by_direction_mₑ": {"in the ab plane": 1.2, "along c": 17}, "hole_density_of_states_mass_mₑ": 4.2, "effective_density_of_valence_states_at_300_K_per_cm3": 2.2e+20, "valence_top_at": "Γ", "distance_to_the_next_valence_band_eV": 0.0}, "structure": {"cell": {"a": 5.062, "c": 13.608}, "sites": [["Zn", "4d", "1/3", "2/3", 0.0181], ["Zn", "4d", "1/3", "2/3", 0.2943], ["V", "4c", 0, 0, 0.1413], ["O", "6f", 0.2783, 0, 0.25], ["O", "12g", 0.0206, 0.3244, 0.914]], "relaxed_in": "r²SCAN", "starting_structure": "a calculated one from the Alexandria database"}, "ground_state": {"method": "r²SCAN", "program": "dft", "energy_above_hull_meV_per_atom": 62, "magnetic_order": "none"}, "notes_on_the_results": {"notes": ["Two bands meet at the valence top, to within 5 meV.", "The gap of these bands, 1.64 eV, is well under HSE06's with spin–orbit coupling, 2.83, so their edges may be other states than the real ones, or have other shapes.", "The remaining notes are on the crystal's structure and ground state.", "Another structure of this formula, a measured one (COD 2002364) in space group P2_1, lies 54 meV per atom below the crystal."], "on_the_method": {"known_error": "These bands' gap is far from HSE06's, which our tests don't cover, and a light band's mass can then be off by a factor of two or more."}}, "run_times": {"this_property": ["r²SCAN single point with band energies, 5 runs (30 atoms, 36 k-points): from 8 s (bands at 25 k-points) to 46 s (bands at 320 k-points) on 16 vCPUs (AMD EPYC), summing to 2.1 min.", "r²SCAN single point with band energies, 2 runs (30 atoms, 36 k-points): 11 s (bands at 4 k-points) and 11 s (bands at 1 k-point) on 4 vCPUs (AMD EPYC).", "BoltzTraP2, band interpolation and Boltzmann transport (30 atoms, 11 bands, 271 irreducible k-points): 14 s on 4 vCPUs (Intel Xeon).", "Together these used 36 vCPU-minutes."]}}